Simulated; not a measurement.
{"formula": "CaMg(CO3)2", "space_group": "R-3", "property": "phonon spectrum", "method": {"name": "harmonic phonons by finite displacements in r²SCAN", "program": "The DFT code for the forces and phonopy 4.13 for the interpolation, with our own scripts for the force constants and sums", "known_error": "In our tests of r²SCAN on insulators without moments, the highest optical frequency at Γ, without any longitudinal shift, was typically 1.3% from the measured one (91 crystals) and the entropy at 298 K 1.2% (62), with nine in ten within about 6 and 4%, but one soft polar mode was 30% too low."}, "notes": ["The force constants are from frozen waves at 8 distinct wavevectors, on a superlattice that is at least 15 Å across.", "The LO–TO splitting is from Born charges and ε∞ found by perturbation theory with r²SCAN.", "The optical frequencies at Γ are without the shift of the longitudinal modes.", "The sums over the modes are given whether or not the crystal survives to each temperature, and leave out anharmonicity and thermal expansion.", "An instability between the calculated wavevectors could be missed, as could a weak one to a uniform strain.", "The Debye temperature is that of a Debye spectrum with the same mean frequency, and can lie far from the usual one, which rests on the sound waves.", "The dispersion's lines are in the reciprocal axes of the conventional cell, and run from Γ up to the wave that doubles the primitive cell. A point with * is interpolated, which is least sure for the lowest branches, and can make a real mode imaginary. At ζ = 0 the longitudinal modes have their shift for that direction.", "Wavevectors q are in the reciprocal axes of the conventional cell.", "The remaining notes are on the crystal's structure and ground state.", "The gap in r²SCAN is typically 20 to 30% too narrow, by our tests."], "values": {"has_imaginary_modes": false, "highest_frequency_cm-1": 1585, "optical_frequencies_at_gamma_cm-1": [152, 152, 154, 182, 182, 231, 259, 259, 307, 307, 317, 346, 356, 356, 368, 723, 723, 726, 726, 863, 870, 1105, 1105, 1431, 1431, 1453, 1453], "highest_longitudinal_frequency_at_gamma_cm-1": 1585, "frequencies_at_zone_boundary_cm-1": {"q = (0, 1/2, 1)": [77, 138, 146, 148, 169, 185, 194, 208, 241, 262, 281, 285, 310, 331, 332, 360, 362, 398, 709, 712, 724, 725, 866, 868, 1102, 1105, 1437, 1467, 1492, 1552], "q = (1/2, 0, 1/2)": [95, 117, 150, 165, 176, 188, 214, 227, 235, 235, 271, 287, 308, 314, 340, 353, 362, 382, 709, 714, 721, 728, 867, 868, 1102, 1104, 1450, 1470, 1516, 1540], "q = (0, 0, 3/2)": [104, 104, 119, 119, 169, 180, 180, 195, 206, 254, 260, 260, 301, 301, 362, 362, 396, 436, 723, 723, 726, 726, 877, 881, 1105, 1106, 1432, 1432, 1453, 1453]}, "dispersion_cm-1": {"(ζ, 0, 0)": {"ζ = 0": [0, 0, 0, 152, 154, 173, 182, 182, 231, 259, 272, 307, 307, 317, 346, 356, 368, 451, 723, 723, 726, 729, 863, 870, 1105, 1105, 1431, 1453, 1453, 1585], "ζ = 3/4": [81, 104, 131, 148, 158, 189, 203, 207, 216, 241, 273, 293, 302, 321, 347, 357, 385, 394, 716, 719, 723, 726, 870, 871, 1104, 1105, 1441, 1461, 1483, 1506], "ζ = 3/2": [77, 138, 146, 148, 169, 185, 194, 208, 241, 262, 281, 285, 310, 331, 332, 360, 362, 398, 709, 712, 724, 725, 866, 868, 1102, 1105, 1437, 1467, 1492, 1552]}, "(ζ, ζ, 0)": {"ζ = 0": [0, 0, 0, 152, 154, 173, 182, 182, 231, 259, 272, 307, 307, 317, 346, 356, 368, 451, 723, 723, 726, 729, 863, 870, 1105, 1105, 1431, 1453, 1453, 1585], "ζ = 1/3*": [115, 139, 148, 156, 167, 184, 215, 232, 234, 251, 282, 288, 308, 318, 332, 358, 364, 367, 711, 717, 718, 720, 867, 867, 1103, 1104, 1459, 1469, 1508, 1543], "ζ = 1/2": [77, 138, 146, 148, 169, 185, 194, 208, 241, 262, 281, 285, 310, 331, 332, 360, 362, 398, 709, 712, 724, 725, 866, 868, 1102, 1105, 1437, 1467, 1492, 1552]}, "(0, 0, ζ)": {"ζ = 0": [0, 0, 0, 152, 152, 182, 182, 195, 231, 259, 259, 307, 307, 331, 346, 356, 356, 451, 723, 723, 726, 726, 870, 886, 1105, 1105, 1431, 1431, 1453, 1453], "ζ = 3/4*": [56, 56, 99, 143, 143, 181, 181, 200, 223, 260, 260, 286, 303, 303, 360, 360, 378, 445, 722, 722, 726, 726, 873, 884, 1105, 1106, 1432, 1432, 1453, 1453], "ζ = 3/2": [104, 104, 119, 119, 169, 180, 180, 195, 206, 254, 260, 260, 301, 301, 362, 362, 396, 436, 723, 723, 726, 726, 877, 881, 1105, 1106, 1432, 1432, 1453, 1453]}}, "density_of_states": {"bin_width_cm-1": 100, "percent_of_modes": [3, 19, 19, 18, 1, 0, 0, 13, 7, 0, 0, 7, 0, 0, 9, 4]}, "mean_frequency_cm-1": 572, "mean_frequency_by_element_cm-1": {"Ca": 207, "Mg": 317, "C": 1025, "O": 524}, "debye_temperature_of_the_mean_frequency_K": 1096, "widest_gap_cm-1": 322, "branch_groups": [{"branches": 18, "range_cm-1": [0, 451], "kinetic_energy_percent": {"O": 60, "Ca": 17, "Mg": 17}}, {"branches": 4, "range_cm-1": [709, 729], "kinetic_energy_percent": {"O": 92}}, {"branches": 2, "range_cm-1": [863, 886], "kinetic_energy_percent": {"C": 77, "O": 23}}, {"branches": 2, "range_cm-1": [1102, 1106], "kinetic_energy_percent": {"O": 100}}, {"branches": 4, "range_cm-1": [1428, 1585], "kinetic_energy_percent": {"C": 73, "O": 27}}], "zero_point_energy_meV_per_atom": 106.3, "vibrational_free_energy_meV_per_atom": {"50 K": 106, "100 K": 105, "200 K": 98, "298 K": 85, "600 K": 16, "1000 K": -125}, "vibrational_entropy_J_per_K_mol_atoms": {"50 K": 0.7, "100 K": 3.4, "200 K": 9.9, "298 K": 15.4, "600 K": 28.0, "1000 K": 39.1}, "isochoric_heat_capacity_J_per_K_mol_atoms": {"50 K": 1.9, "100 K": 6.5, "200 K": 12.2, "298 K": 15.3, "600 K": 20.5, "1000 K": 23.0}, "isochoric_specific_heat_at_298_K_J_per_g_K": 0.832, "mean_on_site_force_constant_N_per_m": {"Ca": 122, "Mg": 161, "C": 919, "O": 406}, "rms_displacement_along_one_axis_at_298_K_Å": {"Ca": 0.089, "Mg": 0.081, "C": 0.079, "O": 0.097}, "rms_displacement_along_one_axis_at_0_K_Å": {"Ca": 0.05, "Mg": 0.051, "C": 0.051, "O": 0.06}, "rms_displacement_by_axis_at_298_K_Å": {"Ca": {"c": 0.085, "perpendicular to c": 0.091}, "Mg": {"c": 0.086, "perpendicular to c": 0.078}, "C": {"c": 0.084, "perpendicular to c": 0.076}, "O": {"c": 0.111, "perpendicular to c": 0.089}}}, "measured": ["The measured heat capacity is 15.75 J/(K·mol of atoms), at 298 K (assessed by Robie and Hemingway, U.S. Geological Survey Bulletin 2131, 1995).", "The measured standard entropy is 15.52 J/(K·mol of atoms), at 298 K (assessed by Robie and Hemingway, U.S. Geological Survey Bulletin 2131, 1995).", "A measured heat capacity is at constant pressure, and so tends to lie above one at constant volume. It also includes any share of the spins and of the conduction electrons.", "A measured entropy includes any share of the spins and of the conduction electrons, and what expansion adds, which a value at a fixed volume leaves out.", "Measured: Debye temperature 602.5 K (single crystal, 298 K, from elastic constants, Hill average from single-crystal elastic constants, ultrasonic pulse).", "Measured: heat capacity 157.78 J/(mol K) (dolomite, 298 K).", "Measured: heat capacity 157.7 J/(mol K), or 15.77 J/(K·mol of atoms) (dolomite, powder, 297.89 K).", "Measured: heat capacity 157.5 J/(mol K) (298.15 K, evaluated compilation).", "Measured: highest zone-centre phonon 1441 cm⁻¹ (295 K, Raman).", "Measured: standard entropy 155.18 J/(mol K) (298.15 K).", "Measured: standard entropy 155.18 J/(mol K), or 15.518 J/(K·mol of atoms) (dolomite, 298 K).", "Measured: standard entropy 155.2 J/(mol K) (298.15 K, evaluated compilation)."], "structure": {"cell": {"a": 4.81, "c": 15.937}, "sites": [["Ca", "3a", 0, 0, 0], ["Mg", "3b", 0, 0, 0.5], ["C", "6c", 0, 0, 0.2427], ["O", "18f", 0.0342, 0.2826, 0.2437]], "relaxed_in": "r²SCAN", "starting_structure": "a measured one from the Crystallography Open Database"}, "ground_state": {"method": "r²SCAN", "program": "dft", "energy_above_hull_meV_per_atom": 0, "magnetic_order": "none"}, "notes_on_the_results": {"notes": ["The zone's boundary is listed only where a wave doubles the cell. The softest mode there has 48% of its kinetic energy on O, 35% on Ca and 12% on Mg, and moves the atoms mostly perpendicular to c."]}, "run_times": {"this_property": ["r²SCAN single point, 51 runs: from 4 s (10 atoms, 128 k-points) to 24 s (20 atoms, 64 k-points) on 4 vCPUs (AMD EPYC), summing to 13 min.", "r²SCAN single point, 60 runs (40 atoms, 32 k-points): 10 to 22 s each on 16 vCPUs (AMD EPYC), summing to 16 min.", "r²SCAN DFPT permittivity and Born charges with their ground state (10 atoms, 98 k-points, further k-points of its own for the field's response): 5 s on 16 vCPUs (AMD EPYC).", "phonopy, phonon spectrum and thermal properties from given force constants (10 atoms): 8 s on 4 vCPUs (AMD EPYC).", "phonopy, phonon density of states from given force constants (10 atoms): 5 s on 4 vCPUs (AMD EPYC).", "phonopy, phonon dispersion from given force constants (10 atoms): 2 s on 4 vCPUs (AMD EPYC).", "Together these used 5.1 vCPU-hours."]}}